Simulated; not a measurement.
{"formula": "Na2Ge2S5", "space_group": "Cmcm", "property": "dielectric response", "method": {"name": "r²SCAN perturbation theory, at 0 K", "program": "dft", "known_error": "In our tests against measurements, in r²SCAN, electronic permittivities of main-group and closed-shell compounds were typically 4% too high (65 crystals), and static ones under 20 were 4% off (85, mostly measured at room temperature)."}, "notes": ["The indices and the reflectance, at normal incidence, hold well below the gap and above the vibrations, and the polarisability is by Clausius and Mossotti's relation. A single permittivity is a mean over directions, and the single index and the reflectance follow from the mean electronic permittivity. The principal indices are listed lowest first, and the birefringence is their spread.", "Tensors have x along a and y in the plane of a and b, and a Born tensor is that of the atom at its site's listed position, with a row for each direction of the field. An element's sites are numbered in the structure's order.", "The listed frequencies are harmonic, at Γ and transverse, with each degenerate set given once. Stability away from Γ wasn't calculated.", "The remaining notes are on the crystal's structure and ground state.", "A real form can lie above another if it is made at high pressure or temperature. DFT can also misrank two forms, as r²SCAN puts rutile above anatase, and hcp Co above bcc.", "The gap in r²SCAN is typically 20 to 30% too narrow, by our tests."], "caution": "The crystal's structure or ground state is in some doubt; see the notes after the results.", "structure": {"cell": {"a": 12.898, "b": 12.924, "c": 10.589}, "sites": [["Na", "8e", 0.1486, 0, 0], ["Na", "8g", 0.1635, 0.2524, 0.25], ["Ge", "8f", 0, 0.2554, 0.5807], ["Ge", "8g", 0.1384, 0.546, 0.25], ["S", "4c", 0, 0.4436, 0.25], ["S", "4c", 0, 0.8462, 0.25], ["S", "8f", 0, 0.1571, 0.0829], ["S", "8g", 0.2255, 0.9522, 0.25], ["S", "16h", 0.1446, 0.3524, 0.5779]], "relaxed_in": "r²SCAN", "starting_structure": "a measured one from the Crystallography Open Database"}, "values": {"static_permittivity": 9.94, "electronic_permittivity": 4.12, "ionic_permittivity": 5.82, "refractive_index": 2.03, "principal_refractive_indices": [2.019, 2.022, 2.048], "birefringence": 0.029, "reflectance_below_the_gap": 0.116, "electronic_polarisability_Å3_per_formula_unit": 26.9, "static_permittivity_tensor": [[11.3, 0, 0], [0, 8.97, 0], [0, 0, 9.57]], "electronic_permittivity_tensor": [[4.2, 0, 0], [0, 4.08, 0], [0, 0, 4.09]], "born_charges_e": [{"site": "Na1", "mean": 1.27, "tensor": [[1.43, 0, 0], [0, 1.29, 0.25], [0, -0.17, 1.1]]}, {"site": "Na2", "mean": 1.3, "tensor": [[1.31, -0.36, 0], [-0.21, 1.26, 0], [0, 0, 1.31]]}, {"site": "Ge1", "mean": 2.33, "tensor": [[2.04, 0, 0], [0, 2.4, -0.2], [0, 0.24, 2.56]]}, {"site": "Ge2", "mean": 2.26, "tensor": [[2.2, -0.11, 0], [-0.13, 2.26, 0], [0, 0, 2.32]]}, {"site": "S1", "mean": -1.31, "tensor": [[-1.91, 0, 0], [0, -1.36, 0], [0, 0, -0.64]]}, {"site": "S2", "mean": -1.41, "tensor": [[-0.87, 0, 0], [0, -1.42, 0], [0, 0, -1.93]]}, {"site": "S3", "mean": -1.65, "tensor": [[-1.31, 0, 0], [0, -1.68, 0.31], [0, 0.64, -1.96]]}, {"site": "S4", "mean": -1.43, "tensor": [[-1.47, -0.26, 0], [-0.18, -1.46, 0], [0, 0, -1.36]]}, {"site": "S5", "mean": -1.36, "tensor": [[-1.4, -0.43, -0.04], [-0.46, -1.34, -0.32], [0.05, -0.41, -1.35]]}], "infrared_active_frequencies_cm-1": [31, 65, 71, 73, 77, 82, 88, 93, 106, 112, 113, 114, 116, 129, 132, 141, 141, 158, 165, 170, 171, 172, 178, 181, 194, 200, 203, 204, 338, 342, 343, 350, 362, 371, 387, 392, 399, 402, 434, 451, 451, 454], "permittivity_that_each_adds": [0.27, 0.59, 0.96, 0.38, 1.08, 0.01, 0.0, 0.55, 0.01, 0.14, 0.0, 0.32, 0.03, 0.01, 0.0, 0.05, 0.02, 0.0, 0.21, 0.0, 0.18, 0.04, 0.03, 0.01, 0.08, 0.05, 0.02, 0.21, 0.04, 0.0, 0.01, 0.0, 0.03, 0.02, 0.09, 0.11, 0.05, 0.1, 0.04, 0.03, 0.03, 0.0], "other_optical_frequencies_cm-1": [27, 38, 40, 46, 47, 52, 58, 67, 73, 74, 76, 81, 81, 87, 94, 96, 97, 100, 106, 110, 113, 113, 117, 120, 121, 125, 128, 135, 137, 143, 158, 160, 161, 163, 171, 172, 176, 178, 179, 181, 190, 196, 201, 201, 204, 342, 343, 348, 352, 356, 357, 364, 367, 376, 377, 386, 387, 394, 401, 436, 445, 453, 457], "highest_polar_longitudinal_frequency_cm-1": 460}, "ground_state": {"method": "r²SCAN", "program": "dft", "energy_above_hull_meV_per_atom": 7, "magnetic_order": "none"}, "notes_on_the_results": {"notes": ["Of the 5.82 that the ions add to the mean permittivity, 1.08 comes from the vibration at 77 cm⁻¹ (kinetic energy 71% Na, 18% S and 11% Ge), 0.96 from that at 71 cm⁻¹ (59% Na, 24% S and 17% Ge) and 0.59 from that at 65 cm⁻¹ (40% S, 38% Na and 22% Ge). The lowest vibration that adds 0.1 or more is at 31 cm⁻¹ (48% S, 31% Ge and 20% Na), and adds 0.27. The polar vibrations' mean frequency, weighted by what each adds and taken over inverse squares, is 76 cm⁻¹.", "The lowest optical vibration's kinetic energy is 49% S, 32% Ge and 19% Na, and the highest one's 67% S and 33% Ge.", "The structure's symmetry forbids piezoelectricity.", "The remaining notes are on the crystal's structure and ground state.", "The crystal lies 7 meV per atom above another structure of this formula, one built by analogy with a form of Na₂Ge₂Se₅, in space group Pna2_1."]}, "run_times": {"this_property": ["r²SCAN DFPT Γ-point phonons, permittivity and Born charges with their ground state (36 atoms, 16 k-points, further k-points of its own for the field's response): 5.3 min on 16 vCPUs (Intel Xeon)."]}}